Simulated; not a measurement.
{"formula": "SrPd2", "space_group": "Fd-3m", "property": "surface energy and work function", "of": {"face": "(1 1 0)", "terminations": ["SrPd, with Pd at 1.39 Å beneath it as cut", "Pd, with SrPd at 1.39 Å beneath it as cut"]}, "method": {"name": "r²SCAN on a slab", "program": "dft", "known_error": "In our r²SCAN tests, work functions were 0.2 eV too low on average and up to 0.7 (37 faces of 16 crystals), and five elements' mean surface energies within 21% of measurement; compounds' are untested."}, "notes": ["The surface stress is rough: in our test on one face of a metal, it went from 0.8 to 1.9 N/m with the mesh and the thickness.", "The cut breaks 32.1 Sr–Pd (3.26 Å), 13.7 Pd–Pd (2.78 Å) and 4.6 Sr–Sr (3.40 Å) bonds per nm², for the two new faces together.", "The slab's two sides differ, so its energy and stress are their means, and any pair of numbers is in the order of the terminations.", "The slab is bare and stoichiometric. A learned potential (PET-OMat) chose its cut and starting positions, from which r²SCAN relaxed it, with its middle held. A reconstruction may have been missed, and no other thickness was tried."], "values": {"mean_surface_energy_J_per_m2": 1.2, "work_function_eV": [2.75, 3.76], "mean_tensile_surface_stress_averaged_over_directions_N_per_m": 0.6, "outer_atoms_move_out_from_slab_middle_A": [{"Sr": 0.11, "Pd": -0.27}, {"Pd": -0.19}]}, "structure": {"origin_choice": 2, "cell": {"a": 7.857}, "sites": [["Sr", "8a", 0.125, 0.125, 0.125], ["Pd", "16d", 0.5, 0.5, 0.5]], "relaxed_in": "r²SCAN", "starting_structure": "a measured one from the Crystallography Open Database", "slab": {"atoms": 30, "thickness_A": 13.9, "surface_cell": {"a": 5.56, "b": 7.86, "gamma": 90.0}}}, "ground_state": {"method": "r²SCAN", "program": "dft", "energy_above_hull_meV_per_atom": 0, "magnetic_order": "none"}, "notes_on_the_results": {"notes": ["Another cut of this face gives 1.16 J/m²."]}, "run_times": {"this_property": ["The learned potential PET-OMat, first guess at the structure, which DFT may not use (6 atoms): 11 s on 4 vCPUs (Intel Xeon).", "The learned potential PET-OMat, screening and relaxations of candidate slabs, 3 runs (at most 112 atoms): from 34 s (1 face) to 2.2 min (7 faces) on 16 vCPUs, summing to 3.5 min.", "r²SCAN relaxation in a fixed cell, 7 runs (cell with vacuum): from 23 s (18 atoms, 49 k-points, 4 steps) to 83 s (30 atoms, 35 k-points, 4 steps) on 16 vCPUs (AMD EPYC), summing to 5.9 min.", "r²SCAN single point, 10 runs: from 24 s (18 atoms, 100 k-points, cell with vacuum) to 1.7 min (30 atoms, 70 k-points, cell with vacuum) on 16 vCPUs (AMD EPYC), summing to 9.5 min.", "r²SCAN single point, 3 runs (6 atoms): from 52 s (1,500 k-points) to 99 s (1,680 k-points) on 4 vCPUs (AMD EPYC), summing to 3.5 min.", "Together these used 5.3 vCPU-hours.", "These runs were for 7 cuts of its faces together."]}}